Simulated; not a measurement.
{"material": "amorphous SiO₂/largely crystalline HfO₂ with an oxide layer of 75% La and 25% Sn", "family": "dipole layers between amorphous silica and largely crystalline hafnia", "design": {"dopant": "Sn", "codopant": "La", "share": 75}, "added_cations_1e14_per_cm2": {"La": 5.44, "Sn": 1.81}, "method": "Learned potentials made this structure. NEP89 quenched the two films, and PET-MAD relaxed them, and then, with every mass set to 25 u, melted the middle of the stack at 5000 K, held it at 3200 K for 4.5 ps, cooled it to 1400 K in 9 ps and then to 100 K, and relaxed it. r²SCAN at 500 eV (PAW, Γ point, dipole correction) then relaxed it for up to 12 steps, towards 0.12 eV/Å. Atoms tagged 0 stayed where the potentials put them, and those tagged 2 moved as one body. The undoped stacks' and crystalline oxides' values were calculated beforehand in the DFT code, with the same PAW files. A threshold shift is the vacuum step of a blank, which is the same stack with a layer of HfO₂, less this stack's.", "check_against_measurements": "This method missed its check: for six elements, differences between mean shifts were 0.32 V off, where 0.25 was allowed and predicting no change gives 0.44. That supports a large change's direction, and not its size. The other quantities are unchecked. No measured shift was compared for Sn.", "limits": "There is no silicon channel, gate metal or fixed charge, and the layer was put at the interface by hand. The potentials have no explicit long-range electrostatics. PET-MAD's energies favour large dipoles more than r²SCAN's do, so it probably exaggerates differences between layers. The slab's free faces can set its gap. The melt's height is fixed by an assumed volume for each oxide, which the added thickness mostly repeats.", "note": "This is one small glass. Its step scatters from glass to glass by 0.6 to 1.2 V, depending on the layer, so only the mean of many is a prediction. A state's shares are as the DFT code divides it among the atoms, and another division would give other shares.", "zero_of_the_shifts": "The blank only adds HfO₂ to HfO₂, which should shift nothing, yet its vacuum step lies 0.26 ± 0.05 V from that of the stack with no layer, for an unknown cause. So the zero of these shifts is unsure by about that much, and those from the blank were mostly more negative than the measured ones.", "threshold_shift_of_all_cells_V": {"mean": -0.511, "standard_error": 0.065, "cells": 123, "mean_from_the_stack_with_no_layer": -0.237}, "r2SCAN": {"vacuum_step_hafnia_less_silica_eV": -1.396, "slab_gap_eV": 3.464, "highest_filled_state_shares": {"Si": 0.04, "O": 0.95, "Hf": 0.0, "La": 0.01, "Sn": 0.0}, "lowest_empty_state_shares": {"Si": 0.01, "O": 0.55, "Hf": 0.1, "La": 0.04, "Sn": 0.29}, "threshold_shift_V": -0.696, "largest_force_left_eV_per_angstrom": 0.111, "dopants": {"La": {"effective_coordination_number": 4.63, "oxygen_bond_angstrom": 2.409, "share_of_its_oxygens_on_Si": 0.46, "share_of_its_oxygens_on_Hf": 0.46}, "Sn": {"effective_coordination_number": 5.05, "oxygen_bond_angstrom": 2.043, "share_of_its_oxygens_on_Si": 0.2, "share_of_its_oxygens_on_Hf": 0.7}}, "Si_O_Si_bridges": 42, "oxygens_on_one_Si": 12, "O_O_bonds": 0}, "structure_from_the_learned_potentials": {"cell_angstrom": [10.5, 10.5, 30.0], "elements": "Si O Si Si Si O O O O Si O O Si O O O O O Si O O Si O O Si Si O Si O Si O O O O Si O O Si O Si O O O Si Si O Si Si Si O Si O O O Si O O O O O O O O Si O O O O O Si O O O Hf Hf Hf Hf Hf Hf O Hf O Hf O O O O O Hf Hf O O O O Hf O O O Hf O O O O O Hf O O O O Hf Hf Hf Hf O O O O O O O O Hf O Hf O O O Hf O O O O Hf O O O O Hf O Hf O O Hf O O O O O O O O O La Sn O La La O O Sn O O La La La", "tags": "111101100011101111100011001001100010010001111001001111000110010000110111121221211111212122211222211112121211212212112211112112211122112222221222111111111111111111111", "positions_angstrom": [[9.148, 8.473, 12.234], [9.136, 10.148, 12.335], [6.313, 7.499, 13.278], [2.178, 7.093, 9.763], [8.864, 7.868, 6.636], [0.735, 2.863, 14.251], [1.185, 5.777, 10.106], [5.533, 2.681, 6.973], [7.373, 4.471, 6.333], [2.384, 2.802, 9.188], [8.693, 2.75, 16.864], [9.428, 4.118, 10.5], [4.971, 4.964, 12.138], [10.433, 10.126, 8.864], [5.288, 8.374, 12.362], [8.755, 1.165, 10.108], [8.88, 8.128, 10.649], [3.119, 1.594, 9.964], [7.797, 7.467, 9.639], [9.747, 3.645, 5.684], [7.304, 3.575, 8.777], [9.928, 2.061, 6.064], [5.954, 7.85, 14.812], [10.447, 7.896, 12.877], [4.35, 5.27, 9.093], [6.373, 3.944, 7.483], [2.361, 7.847, 11.139], [0.784, 9.171, 7.852], [3.167, 4.187, 8.974], [10.416, 4.231, 13.92], [1.849, 4.142, 17.139], [6.188, 0.344, 5.954], [8.029, 0.079, 7.8], [1.421, 7.861, 8.537], [0.484, 4.488, 10.797], [2.064, 2.247, 7.725], [4.922, 0.519, 8.307], [5.856, 1.984, 12.302], [10.311, 8.581, 6.715], [8.949, 4.845, 6.466], [3.718, 6.763, 9.172], [6.023, 5.956, 12.918], [4.374, 9.832, 10.457], [8.483, 4.568, 9.3], [4.505, 0.812, 9.839], [1.906, 10.106, 7.168], [2.13, 1.106, 6.592], [8.103, 0.519, 11.433], [5.07, 1.144, 6.807], [5.334, 5.141, 7.824], [7.432, 10.172, 17.684], [6.263, 7.923, 9.909], [5.512, 1.735, 10.73], [7.751, 5.885, 9.836], [7.746, 10.481, 6.194], [3.649, 1.097, 6.008], [9.071, 6.394, 5.96], [5.108, 5.006, 10.523], [5.532, 3.518, 12.676], [9.815, 1.931, 7.693], [0.899, 1.515, 5.593], [4.987, 1.187, 13.402], [9.45, 4.824, 8.023], [9.256, 0.728, 8.632], [8.181, 7.773, 8.12], [7.981, 8.925, 5.754], [0.469, 4.708, 12.415], [7.481, 1.661, 12.444], [8.751, 1.072, 5.477], [5.658, 9.007, 10.928], [7.827, 7.924, 13.018], [1.212, 3.149, 10.244], [8.762, 0.298, 18.332], [7.123, 9.173, 24.094], [5.316, 2.13, 19.214], [8.873, 6.588, 22.995], [5.371, 1.337, 22.993], [3.853, 4.705, 17.065], [5.371, 6.586, 22.996], [8.756, 3.743, 20.564], [7.025, 4.789, 20.461], [0.219, 5.938, 18.893], [1.944, 2.374, 19.097], [4.525, 8.629, 17.31], [1.87, 10.468, 24.464], [5.401, 6.083, 16.98], [0.126, 5.18, 22.516], [1.821, 1.146, 20.824], [0.122, 9.175, 24.095], [1.871, 6.587, 23.0], [0.118, 10.429, 22.511], [0.078, 3.239, 18.979], [10.212, 8.513, 19.392], [3.62, 10.424, 22.509], [0.122, 3.923, 24.097], [7.123, 2.45, 22.705], [1.869, 2.773, 24.52], [8.898, 6.308, 20.735], [0.046, 4.689, 20.5], [3.168, 8.719, 14.818], [4.884, 8.824, 20.026], [8.873, 8.024, 24.522], [1.884, 6.323, 20.898], [5.371, 10.465, 24.466], [8.852, 7.11, 18.826], [0.123, 7.706, 22.705], [3.555, 1.018, 18.807], [9.194, 1.149, 20.704], [8.87, 10.466, 24.47], [5.453, 7.437, 18.804], [8.873, 1.338, 22.994], [3.622, 9.173, 24.093], [0.144, 10.39, 20.191], [1.872, 8.027, 24.523], [2.037, 9.171, 20.045], [3.164, 1.135, 15.659], [7.124, 10.423, 22.509], [3.621, 7.699, 22.708], [5.353, 6.286, 20.756], [7.332, 8.576, 18.262], [7.088, 6.069, 18.88], [3.7, 10.278, 20.444], [0.121, 2.457, 22.702], [8.822, 2.281, 18.905], [3.511, 6.287, 18.814], [7.123, 7.7, 22.706], [8.869, 5.215, 24.466], [1.678, 7.426, 19.235], [5.242, 1.105, 20.864], [3.795, 3.54, 18.776], [5.372, 2.773, 24.519], [3.618, 5.172, 22.513], [3.678, 4.967, 20.468], [5.318, 3.728, 20.698], [7.119, 5.174, 22.511], [3.621, 2.45, 22.706], [5.37, 5.214, 24.469], [3.62, 3.922, 24.096], [8.873, 2.774, 24.522], [1.869, 1.339, 22.991], [1.456, 7.458, 17.178], [5.372, 8.024, 24.52], [7.122, 3.921, 24.094], [1.872, 5.216, 24.476], [6.883, 10.048, 11.082], [7.418, 10.305, 16.054], [3.138, 5.796, 15.471], [4.912, 3.477, 15.994], [3.477, 5.085, 12.695], [9.118, 6.098, 16.996], [0.495, 5.522, 14.77], [6.986, 3.289, 18.799], [9.142, 1.37, 14.926], [4.27, 7.386, 15.788], [6.162, 0.626, 18.104], [1.726, 9.974, 16.553], [3.16, 2.892, 14.267], [8.86, 3.994, 14.301], [0.116, 10.442, 15.32], [0.601, 5.667, 16.747], [1.945, 3.811, 20.568], [0.806, 0.777, 18.495], [7.426, 4.504, 16.248], [1.991, 7.084, 13.196], [5.092, 10.466, 15.453]]}, "structure_after_r2SCAN": {"cell_angstrom": [10.5, 10.5, 30.0], "elements": "Si O Si Si Si O O O O Si O O Si O O O O O Si O O Si O O Si Si O Si O Si O O O O Si O O Si O Si O O O Si Si O Si Si Si O Si O O O Si O O O O O O O O Si O O O O O Si O O O Hf Hf Hf Hf Hf Hf O Hf O Hf O O O O O Hf Hf O O O O Hf O O O Hf O O O O O Hf O O O O Hf Hf Hf Hf O O O O O O O O Hf O Hf O O O Hf O O O O Hf O O O O Hf O Hf O O Hf O O O O O O O O O La Sn O La La O O Sn O O La La La", "tags": "111101100011101111100011001001100010010001111001001111000110010000110111121221211111212122211222211112121211212212112211112112211122112222221222111111111111111111111", "positions_angstrom": [[9.209, 8.419, 12.206], [9.203, 10.112, 12.327], [6.371, 7.419, 13.231], [2.187, 7.101, 9.741], [8.864, 7.868, 6.636], [1.088, 2.59, 13.922], [1.199, 5.791, 10.067], [5.533, 2.681, 6.973], [7.373, 4.471, 6.333], [2.384, 2.802, 9.188], [9.672, 2.492, 16.711], [9.437, 4.161, 10.51], [5.005, 4.933, 12.092], [10.433, 10.126, 8.864], [5.302, 8.273, 12.333], [8.758, 1.146, 10.111], [8.923, 8.134, 10.612], [3.151, 1.616, 9.968], [7.811, 7.473, 9.635], [9.747, 3.645, 5.684], [7.304, 3.575, 8.777], [9.928, 2.061, 6.064], [6.054, 7.788, 14.761], [10.489, 7.789, 12.841], [4.35, 5.27, 9.093], [6.373, 3.944, 7.483], [2.371, 7.919, 11.079], [0.784, 9.171, 7.852], [3.167, 4.187, 8.974], [10.832, 4.032, 13.817], [2.764, 3.63, 16.974], [6.188, 0.344, 5.954], [8.029, 0.079, 7.8], [1.421, 7.861, 8.537], [0.509, 4.499, 10.746], [2.064, 2.247, 7.725], [4.922, 0.519, 8.307], [5.928, 1.937, 12.338], [10.311, 8.581, 6.715], [8.949, 4.845, 6.466], [3.718, 6.763, 9.172], [6.123, 5.876, 12.836], [4.402, 9.843, 10.486], [8.479, 4.576, 9.304], [4.53, 0.816, 9.85], [1.906, 10.106, 7.168], [2.13, 1.106, 6.592], [8.144, 0.494, 11.449], [5.07, 1.144, 6.807], [5.334, 5.141, 7.824], [8.179, 9.85, 17.406], [6.291, 7.969, 9.884], [5.551, 1.699, 10.765], [7.742, 5.892, 9.831], [7.746, 10.481, 6.194], [3.649, 1.097, 6.008], [9.071, 6.394, 5.96], [5.162, 4.955, 10.478], [5.445, 3.448, 12.683], [9.815, 1.931, 7.693], [0.899, 1.515, 5.593], [5.188, 1.087, 13.491], [9.45, 4.824, 8.023], [9.256, 0.728, 8.632], [8.181, 7.773, 8.12], [7.981, 8.925, 5.754], [0.613, 4.694, 12.349], [7.571, 1.685, 12.431], [8.751, 1.072, 5.477], [5.678, 8.999, 10.948], [7.872, 7.879, 12.957], [1.175, 3.137, 10.186], [9.563, 0.001, 17.883], [8.064, 8.866, 23.93], [6.226, 1.839, 19.029], [9.814, 6.282, 22.831], [6.312, 1.03, 22.828], [4.817, 4.354, 16.959], [6.312, 6.279, 22.832], [9.714, 3.425, 20.442], [7.986, 4.458, 20.291], [1.186, 5.662, 18.758], [2.838, 2.099, 18.902], [5.04, 8.304, 17.336], [2.811, 10.161, 24.299], [6.143, 5.866, 16.814], [1.067, 4.873, 22.352], [2.76, 0.839, 20.675], [1.063, 8.869, 23.931], [2.812, 6.28, 22.835], [1.059, 10.122, 22.346], [0.992, 3.016, 18.788], [11.195, 8.272, 19.048], [4.561, 10.118, 22.344], [1.063, 3.616, 23.932], [8.064, 2.143, 22.54], [2.81, 2.467, 24.356], [9.83, 6.037, 20.556], [0.969, 4.393, 20.346], [3.364, 8.448, 14.85], [5.801, 8.497, 19.876], [9.814, 7.718, 24.358], [2.81, 6.027, 20.744], [6.312, 10.159, 24.301], [9.761, 6.86, 18.656], [1.064, 7.399, 22.54], [4.436, 0.72, 18.649], [10.095, 0.747, 20.492], [9.811, 10.159, 24.305], [6.327, 7.116, 18.621], [9.814, 1.031, 22.83], [4.563, 8.866, 23.929], [1.14, 10.049, 20.14], [2.812, 7.72, 24.359], [2.96, 8.824, 20.012], [3.501, 0.922, 15.793], [8.065, 10.116, 22.345], [4.562, 7.392, 22.543], [6.296, 5.968, 20.569], [8.158, 8.26, 18.012], [8.014, 5.716, 18.657], [4.637, 9.974, 20.264], [1.062, 2.15, 22.538], [9.825, 1.898, 18.694], [4.401, 5.9, 18.691], [8.064, 7.393, 22.541], [9.81, 4.908, 24.302], [2.678, 7.114, 19.087], [6.163, 0.808, 20.687], [4.687, 3.235, 18.692], [6.313, 2.467, 24.355], [4.559, 4.866, 22.349], [4.615, 4.622, 20.332], [6.277, 3.418, 20.538], [8.06, 4.867, 22.347], [4.562, 2.144, 22.541], [6.311, 4.908, 24.305], [4.561, 3.615, 23.932], [9.814, 2.467, 24.358], [2.81, 1.032, 22.827], [2.493, 6.962, 16.98], [6.313, 7.718, 24.355], [8.063, 3.614, 23.93], [2.812, 4.91, 24.311], [6.902, 10.028, 11.188], [7.955, 10.015, 15.793], [3.93, 5.251, 15.362], [6.019, 3.027, 16.244], [3.51, 5.178, 12.563], [10.078, 5.877, 16.904], [1.192, 5.101, 14.739], [7.973, 2.898, 18.69], [9.571, 1.138, 14.699], [4.481, 7.122, 15.832], [6.917, 0.236, 17.948], [1.957, 9.682, 16.423], [3.365, 2.678, 14.374], [9.307, 3.833, 14.273], [0.602, 10.21, 14.95], [1.496, 5.192, 16.696], [2.849, 3.495, 20.413], [1.548, 0.551, 18.436], [8.239, 4.27, 16.349], [2.132, 7.1, 13.098], [5.515, 10.305, 15.622]]}, "run_times": ["melt and quench of 2 cells with the learned potential PET-MAD, 64 runs (165 atoms): 2,073 to 5,273 s each on 4 vCPUs (AMD EPYC, Intel Xeon).", "r²SCAN relaxation, 128 runs (165 atoms): 131 to 2,076 s each on 16 vCPUs (AMD EPYC, Intel Xeon).", "HSE06 single point, 4 runs (165 atoms): 405 to 463 s each on 16 vCPUs (AMD EPYC)."]}